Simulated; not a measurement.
{"material": "amorphous SiO₂/largely crystalline HfO₂ with an oxide layer of 50% Ba and 50% Ta", "family": "dipole layers between amorphous silica and largely crystalline hafnia", "design": {"dopant": "Ta", "codopant": "Ba", "share": 50}, "added_cations_1e14_per_cm2": {"Ba": 3.63, "Ta": 3.63}, "method": "Learned potentials made this structure. NEP89 quenched the two films, and PET-MAD relaxed them, and then, with every mass set to 25 u, melted the middle of the stack at 5000 K, held it at 3200 K for 4.5 ps, cooled it to 1400 K in 9 ps and then to 100 K, and relaxed it. r²SCAN at 500 eV (PAW, Γ point, dipole correction) then relaxed it for up to 12 steps, towards 0.12 eV/Å. Atoms tagged 0 stayed where the potentials put them, and those tagged 2 moved as one body. The undoped stacks' and crystalline oxides' values were calculated beforehand in the DFT code, with the same PAW files. A threshold shift is the vacuum step of a blank, which is the same stack with a layer of HfO₂, less this stack's.", "check_against_measurements": "This method missed its check: for six elements, differences between mean shifts were 0.32 V off, where 0.25 was allowed and predicting no change gives 0.44. That supports a large change's direction, and not its size. The other quantities are unchecked. No measured shift was compared for Ba.", "limits": "There is no silicon channel, gate metal or fixed charge, and the layer was put at the interface by hand. The potentials have no explicit long-range electrostatics. PET-MAD's energies favour large dipoles more than r²SCAN's do, so it probably exaggerates differences between layers. The slab's free faces can set its gap. The melt's height is fixed by an assumed volume for each oxide, which the added thickness mostly repeats.", "note": "This is one small glass. Its step scatters from glass to glass by 0.6 to 1.2 V, depending on the layer, so only the mean of many is a prediction. A state's shares are as the DFT code divides it among the atoms, and another division would give other shares.", "zero_of_the_shifts": "The blank only adds HfO₂ to HfO₂, which should shift nothing, yet its vacuum step lies 0.26 ± 0.05 V from that of the stack with no layer, for an unknown cause. So the zero of these shifts is unsure by about that much, and those from the blank were mostly more negative than the measured ones.", "threshold_shift_of_all_cells_V": {"mean": -0.731, "standard_error": 0.082, "cells": 128, "mean_from_the_stack_with_no_layer": -0.466}, "r2SCAN": {"vacuum_step_hafnia_less_silica_eV": -1.425, "slab_gap_eV": 4.29, "highest_filled_state_shares": {"Si": 0.0, "O": 0.95, "Hf": 0.04, "Ba": 0.0, "Ta": 0.0}, "lowest_empty_state_shares": {"Si": 0.01, "O": 0.54, "Hf": 0.24, "Ba": 0.14, "Ta": 0.07}, "threshold_shift_V": -0.181, "largest_force_left_eV_per_angstrom": 0.101, "dopants": {"Ba": {"effective_coordination_number": 5.03, "oxygen_bond_angstrom": 2.69, "share_of_its_oxygens_on_Si": 0.47, "share_of_its_oxygens_on_Hf": 0.47}, "Ta": {"effective_coordination_number": 4.84, "oxygen_bond_angstrom": 1.931, "share_of_its_oxygens_on_Si": 0.15, "share_of_its_oxygens_on_Hf": 0.65}}, "Si_O_Si_bridges": 44, "oxygens_on_one_Si": 8, "O_O_bonds": 0}, "structure_from_the_learned_potentials": {"cell_angstrom": [10.5, 10.5, 30.0], "elements": "Si Si O O Si O O Si O Si Si Si O O O O Si Si O O O O Si O O O O O Si O Si O O O O O Si O Si O Si O O O O O O O O O Si O Si Si Si Si O Si O O O O O Si Si O O O O O O Si O Hf O Hf O O O O O O O O O Hf O Hf Hf O O O O O O Hf Hf O Hf Hf O O O O O O Hf Hf O Hf Hf Hf O O Hf O Hf O O Hf O Hf O O Hf Hf O Hf O O O O O O Hf O O O O Hf O Hf O O Ba Ba Ta O O O O Ba O O O Ta Ta O O O O O Ta O Ba O", "tags": "0110000100011010001011010101101001010110101110000001011100011110110101012221211111212112122112121111211222211121222122222222121122211122112211111111111111111111111111", "positions_angstrom": [[4.136, 7.156, 6.405], [4.303, 0.9, 12.835], [7.739, 3.014, 11.289], [8.192, 3.64, 8.723], [0.783, 10.255, 6.057], [3.46, 0.611, 9.089], [5.888, 6.121, 8.623], [4.165, 6.578, 11.714], [10.328, 5.417, 8.002], [1.398, 2.364, 6.55], [1.23, 7.497, 5.976], [5.343, 5.182, 13.902], [3.445, 0.257, 11.595], [1.045, 3.868, 6.126], [2.702, 3.092, 10.639], [9.166, 0.664, 8.922], [3.33, 0.616, 7.481], [4.938, 7.411, 9.02], [5.205, 6.569, 12.946], [4.761, 0.127, 6.942], [6.994, 10.457, 16.528], [1.642, 9.642, 14.908], [5.347, 4.935, 7.601], [0.972, 2.11, 12.603], [4.253, 4.158, 8.51], [6.632, 5.419, 14.87], [7.31, 9.97, 7.158], [1.428, 6.466, 9.865], [9.188, 6.905, 11.031], [4.71, 5.647, 6.286], [8.753, 3.764, 10.256], [0.608, 2.029, 7.931], [0.932, 1.259, 5.421], [1.059, 0.719, 10.172], [3.703, 7.352, 7.964], [4.045, 5.188, 10.964], [5.804, 9.42, 7.226], [5.328, 2.975, 10.476], [7.255, 4.479, 16.027], [8.168, 1.87, 6.776], [10.474, 1.564, 9.345], [9.794, 10.191, 6.653], [0.034, 1.786, 15.034], [3.532, 2.322, 13.097], [2.689, 7.133, 12.165], [0.265, 6.257, 5.532], [1.03, 7.616, 7.605], [5.348, 8.243, 6.158], [2.071, 10.156, 7.075], [5.714, 8.797, 8.73], [7.937, 3.423, 7.15], [10.093, 2.857, 10.228], [8.584, 0.428, 7.4], [2.509, 0.029, 10.307], [4.041, 3.836, 10.082], [1.563, 7.559, 11.046], [6.418, 3.913, 6.973], [10.377, 4.962, 6.439], [2.784, 7.264, 5.548], [4.662, 7.615, 10.592], [0.13, 7.405, 11.854], [9.074, 5.288, 10.741], [7.994, 7.583, 11.767], [0.256, 6.779, 8.77], [2.274, 2.984, 12.23], [5.817, 3.979, 12.901], [2.973, 2.084, 6.852], [9.54, 7.508, 9.524], [0.846, 8.879, 5.206], [9.517, 0.477, 17.434], [8.918, 4.305, 6.195], [6.229, 2.864, 11.813], [3.552, 0.312, 24.73], [10.172, 7.31, 23.267], [6.038, 2.06, 22.967], [8.473, 5.518, 20.669], [6.035, 5.559, 22.974], [4.706, 7.313, 21.15], [7.34, 0.171, 20.65], [4.0, 5.074, 14.708], [4.577, 5.604, 19.108], [6.12, 4.052, 17.146], [0.786, 9.058, 22.974], [9.782, 2.216, 19.354], [0.784, 5.56, 22.98], [0.752, 7.421, 19.462], [9.912, 0.224, 21.04], [2.259, 2.061, 24.359], [5.911, 7.242, 19.48], [8.8, 3.809, 24.735], [8.761, 2.065, 22.771], [7.352, 7.329, 20.987], [9.744, 9.004, 18.999], [3.514, 2.067, 22.775], [1.72, 9.342, 19.538], [10.171, 3.81, 23.264], [3.502, 2.181, 20.625], [2.225, 7.328, 20.883], [10.38, 5.223, 17.173], [8.322, 1.882, 20.667], [6.036, 9.059, 22.971], [7.027, 2.126, 18.709], [9.956, 3.926, 21.213], [3.512, 9.058, 22.778], [3.55, 3.809, 24.733], [8.758, 5.559, 22.778], [2.258, 5.558, 24.363], [3.453, 8.989, 20.567], [2.195, 3.822, 21.0], [8.437, 9.035, 20.655], [2.257, 9.058, 24.362], [0.374, 0.405, 19.071], [8.8, 0.312, 24.725], [8.799, 7.31, 24.737], [7.506, 9.058, 24.359], [7.106, 5.621, 19.138], [10.174, 0.31, 23.258], [6.359, 3.808, 24.784], [3.509, 5.559, 22.777], [7.508, 2.061, 24.355], [3.549, 7.309, 24.732], [4.924, 0.31, 23.26], [6.361, 0.312, 24.785], [1.109, 3.808, 24.791], [3.266, 5.576, 20.667], [7.506, 5.558, 24.362], [7.65, 2.903, 15.636], [5.918, 3.926, 19.297], [1.111, 0.311, 24.785], [1.109, 7.312, 24.794], [6.358, 7.31, 24.787], [0.538, 7.074, 17.386], [4.237, 0.324, 21.032], [4.452, 8.595, 18.891], [4.921, 3.809, 23.259], [8.76, 9.056, 22.776], [4.743, 3.868, 21.134], [9.922, 7.262, 21.009], [0.786, 2.062, 22.971], [4.921, 7.308, 23.261], [1.698, 5.507, 19.316], [8.483, 9.321, 17.287], [7.391, 3.707, 20.772], [0.887, 3.58, 17.821], [1.182, 7.08, 14.393], [3.856, 9.899, 16.487], [0.709, 3.67, 19.73], [4.311, 2.699, 18.917], [9.278, 4.111, 13.404], [9.508, 9.138, 15.566], [2.039, 8.955, 10.4], [6.812, 9.164, 13.059], [0.746, 4.701, 15.401], [8.532, 5.285, 16.545], [1.77, 4.37, 12.934], [0.359, 0.114, 15.783], [0.279, 3.428, 13.949], [1.701, 1.792, 19.779], [9.78, 5.23, 19.148], [5.878, 1.349, 12.378], [1.513, 0.395, 17.266], [4.935, 1.691, 16.396], [6.671, 1.807, 16.87], [4.566, 10.295, 13.944], [3.301, 3.694, 16.634], [7.273, 8.513, 18.67]]}, "structure_after_r2SCAN": {"cell_angstrom": [10.5, 10.5, 30.0], "elements": "Si Si O O Si O O Si O Si Si Si O O O O Si Si O O O O Si O O O O O Si O Si O O O O O Si O Si O Si O O O O O O O O O Si O Si Si Si Si O Si O O O O O Si Si O O O O O O Si O Hf O Hf O O O O O O O O O Hf O Hf Hf O O O O O O Hf Hf O Hf Hf O O O O O O Hf Hf O Hf Hf Hf O O Hf O Hf O O Hf O Hf O O Hf Hf O Hf O O O O O O Hf O O O O Hf O Hf O O Ba Ba Ta O O O O Ba O O O Ta Ta O O O O O Ta O Ba O", "tags": "0110000100011010001011010101101001010110101110000001011100011110110101012221211111212112122112121111211222211121222122222222121122211122112211111111111111111111111111", "positions_angstrom": [[4.136, 7.156, 6.405], [4.351, 0.762, 12.803], [7.694, 3.024, 11.258], [8.192, 3.64, 8.723], [0.783, 10.255, 6.057], [3.46, 0.611, 9.089], [5.888, 6.121, 8.623], [4.229, 6.519, 11.715], [10.328, 5.417, 8.002], [1.398, 2.364, 6.55], [1.23, 7.497, 5.976], [5.256, 5.033, 13.932], [3.456, 0.18, 11.568], [1.045, 3.868, 6.126], [2.7, 3.039, 10.657], [9.166, 0.664, 8.922], [3.33, 0.616, 7.481], [4.938, 7.411, 9.02], [5.199, 6.431, 13.002], [4.761, 0.127, 6.942], [6.943, 10.069, 16.482], [1.635, 9.07, 14.975], [5.347, 4.935, 7.601], [1.036, 1.813, 12.532], [4.253, 4.158, 8.51], [6.506, 5.108, 14.98], [7.31, 9.97, 7.158], [1.441, 6.434, 9.845], [9.211, 6.881, 11.08], [4.71, 5.647, 6.286], [8.749, 3.75, 10.259], [0.608, 2.029, 7.931], [0.932, 1.259, 5.421], [1.062, 0.664, 10.126], [3.703, 7.352, 7.964], [4.073, 5.13, 10.967], [5.804, 9.42, 7.226], [5.297, 2.887, 10.455], [7.148, 4.05, 16.023], [8.168, 1.87, 6.776], [10.48, 1.548, 9.341], [9.794, 10.191, 6.653], [0.058, 1.209, 14.961], [3.549, 2.167, 13.117], [2.736, 7.052, 12.135], [0.265, 6.257, 5.532], [1.03, 7.616, 7.605], [5.348, 8.243, 6.158], [2.071, 10.156, 7.075], [5.714, 8.797, 8.73], [7.937, 3.423, 7.15], [10.083, 2.824, 10.248], [8.584, 0.428, 7.4], [2.512, -0.025, 10.285], [4.033, 3.788, 10.076], [1.588, 7.504, 11.049], [6.418, 3.913, 6.973], [10.377, 4.962, 6.439], [2.784, 7.264, 5.548], [4.716, 7.567, 10.605], [0.179, 7.302, 11.879], [9.08, 5.256, 10.793], [8.043, 7.574, 11.853], [0.256, 6.779, 8.77], [2.283, 2.799, 12.234], [5.726, 3.853, 12.908], [2.973, 2.084, 6.852], [9.547, 7.483, 9.561], [0.846, 8.879, 5.206], [9.517, 0.018, 17.465], [8.918, 4.305, 6.195], [6.201, 2.79, 11.79], [3.509, -0.16, 24.774], [10.129, 6.838, 23.31], [5.995, 1.588, 23.01], [8.437, 5.058, 20.706], [5.992, 5.087, 23.017], [4.668, 6.845, 21.186], [7.324, -0.296, 20.648], [3.88, 5.0, 14.729], [4.53, 5.14, 19.141], [6.042, 3.616, 17.174], [0.743, 8.586, 23.018], [9.747, 1.742, 19.392], [0.741, 5.088, 23.024], [0.715, 6.941, 19.5], [9.88, -0.246, 21.082], [2.216, 1.589, 24.402], [5.862, 6.78, 19.5], [8.757, 3.337, 24.779], [8.718, 1.593, 22.815], [7.314, 6.885, 20.996], [9.685, 8.521, 19.018], [3.471, 1.595, 22.818], [1.661, 8.87, 19.606], [10.128, 3.338, 23.307], [3.456, 1.708, 20.664], [2.183, 6.85, 20.915], [10.323, 4.74, 17.2], [8.305, 1.419, 20.712], [5.993, 8.587, 23.015], [6.958, 1.684, 18.707], [9.92, 3.459, 21.245], [3.469, 8.586, 22.822], [3.507, 3.337, 24.777], [8.715, 5.087, 22.822], [2.215, 5.086, 24.407], [3.404, 8.515, 20.606], [2.157, 3.335, 21.069], [8.419, 8.571, 20.702], [2.214, 8.586, 24.405], [0.349, -0.072, 19.097], [8.757, -0.16, 24.769], [8.756, 6.838, 24.78], [7.464, 8.586, 24.403], [7.064, 5.145, 19.191], [10.132, -0.162, 23.302], [6.316, 3.336, 24.828], [3.466, 5.087, 22.82], [7.466, 1.589, 24.399], [3.506, 6.837, 24.775], [4.881, -0.162, 23.304], [6.318, -0.16, 24.828], [1.066, 3.336, 24.834], [3.233, 5.101, 20.716], [7.464, 5.086, 24.405], [7.435, 2.478, 15.547], [5.881, 3.46, 19.358], [1.068, -0.161, 24.828], [1.066, 6.84, 24.838], [6.316, 6.838, 24.831], [0.582, 6.546, 17.426], [4.188, -0.147, 21.072], [4.384, 8.124, 18.925], [4.878, 3.337, 23.303], [8.718, 8.584, 22.82], [4.714, 3.395, 21.178], [9.886, 6.787, 21.056], [0.744, 1.59, 23.015], [4.878, 6.836, 23.304], [1.664, 5.009, 19.398], [8.406, 8.917, 17.306], [7.365, 3.231, 20.815], [0.86, 3.126, 17.859], [1.473, 6.423, 14.366], [3.857, 9.386, 16.434], [0.687, 3.194, 19.776], [4.234, 2.28, 18.961], [9.191, 3.512, 13.48], [9.415, 8.71, 15.585], [2.05, 8.9, 10.388], [7.128, 9.31, 13.282], [0.699, 4.157, 15.444], [8.475, 4.752, 16.559], [1.666, 4.099, 12.998], [0.359, -0.424, 15.82], [0.24, 2.928, 13.978], [1.663, 1.325, 19.809], [9.74, 4.783, 19.175], [5.904, 1.262, 12.343], [1.511, -0.117, 17.301], [4.788, 1.249, 16.473], [6.538, 1.405, 16.874], [4.654, 10.14, 13.888], [3.285, 3.372, 16.698], [7.191, 8.026, 18.608]]}, "run_times": ["melt and quench of 2 cells with the learned potential PET-MAD, 64 runs (166 atoms): 1,967 to 9,373 s each on 4 vCPUs (AMD EPYC, Intel Xeon).", "r²SCAN relaxation, 128 runs (166 atoms): 128 to 1,095 s each on 16 vCPUs (AMD EPYC, Intel Xeon).", "HSE06 single point, 4 runs (166 atoms): 546 to 1,048 s each on 16 vCPUs (AMD EPYC, Intel Xeon)."]}